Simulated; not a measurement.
{"formula": "LiMnO(PO4)", "space_group": "P-1", "property": "orbital make-up of the electronic states", "method": {"name": "r²SCAN+U (U = 1.7 eV on Mn), with Löwdin's projections of the states", "program": "our DFT code", "known_error": "In our tests on eleven compounds of Cr to Ni, VASP's U, which acts on other orbitals than our DFT code's, gave the d states 1 to 9 points more of the valence edge, in one made the lowest empty state another band's, and moved the d states' centre up by up to 0.4 eV and the anion's p down by up to 0.6 in the five where those were compared, while another choice of orbitals often changes a share by 10 to 60% of itself."}, "notes": ["Our DFT code projects the states on free atoms' orbitals, made orthogonal by Löwdin's method, and our own script averages over energy, so counts and shares are approximate.", "A shell's centre is the mean energy of the middle 80% of its filled states, over all its element's atoms, and its marks are the means around their 10% and 90% points. Its count includes its share of the bonds, so a formally empty shell has one too.", "What a shell has below the lowest energy that is counted, as in the 2s bands of N, O and F, is left out, so its count can be short.", "Energies are from the valence-band top, and states are counted down to −12 eV. A shell may have gaps between its marks, so its centre is a mean and needn't be a level. Weight in a distant band can pull a mark far out, and the centre too.", "The U lowers the filled states of the shell that it acts on and raises the empty ones, so these figures depend on its size.", "The shares of the highest filled and the lowest empty state are means over any states that are degenerate with them. Those within 0.3 eV can differ, since a flatter band nearby can outweigh that state.", "The rest of the states lies in shells that aren't named, such as most elements' outer s, or in no orbital, as between the atoms. Most metals' empty p shells aren't projected on, so their neighbours' counts and shares take in part of that weight.", "The remaining notes are on the crystal's structure and ground state.", "In our tests on oxides, the gap in r²SCAN with a U missed measured ones by 0.5 eV on average, and was about as often too wide as too narrow.", "r²SCAN+U can choose the wrong magnetic order, or give one to a crystal that really has none."], "values": {"filled_shells": {"Mn 3d": {"electrons_per_atom": 4.8, "centre_eV": -4.19, "lower_mark_eV": -6.5, "upper_mark_eV": -1.3}, "P 3p": {"electrons_per_atom": 1.0, "centre_eV": -6.06, "lower_mark_eV": -7.2, "upper_mark_eV": -3.1}, "O 2p": {"electrons_per_atom": 5.0, "centre_eV": -3.46, "lower_mark_eV": -7.1, "upper_mark_eV": -0.9}}, "shares_within_0.3_eV_of_the_valence_band_top_percent": {"O 2p": 83, "Mn 3d": 15, "the rest": 2}, "shares_within_0.3_eV_of_the_conduction_band_bottom_percent": {"Mn 3d": 59, "O 2p": 31, "P 3p": 2, "the rest": 9}, "shares_of_the_highest_filled_state_percent": {"O 2p": 87, "Mn 3d": 11, "the rest": 2}, "shares_of_the_lowest_empty_state_percent": {"Mn 3d": 60, "O 2p": 27, "P 3p": 2, "the rest": 10}}, "structure": {"cell": {"a": 5.089, "b": 5.196, "c": 6.82, "alpha": 106.54, "beta": 106.98, "gamma": 99.7}, "sites": [["Li", "2i", 0.2751, 0.6523, 0.2514], ["Mn", "1a", 0, 0, 0], ["Mn", "1b", 0, 0, 0.5], ["P", "2i", 0.3217, 0.649, 0.757], ["O", "2i", 0.1016, 0.9466, 0.2601], ["O", "2i", 0.1054, 0.666, 0.8764], ["O", "2i", 0.2583, 0.7874, 0.5831], ["O", "2i", 0.3094, 0.3412, 0.648], ["O", "2i", 0.3739, 0.2281, 0.0744]], "relaxed_in": "r²SCAN+U (U = 1.7 eV on Mn)", "starting_structure": "a calculated one from the Materials Project"}, "ground_state": {"method": "r²SCAN+U", "program": "our DFT code", "energy_above_hull_meV_per_atom": 18, "magnetic_order": "antiferromagnetic"}, "run_times": {"this_property": ["Our DFT code, r²SCAN+U single point with density of states (32 atoms, 72 k-points, 648-point k-mesh for the density of states, spin-polarised): 3.6 min on 16 vCPUs (AMD EPYC)."]}}